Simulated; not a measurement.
{"formula": "Co2ZnGa", "space_group": "I4/mmm", "property": "orbital make-up of the electronic states", "method": {"name": "r²SCAN, with Löwdin's projections of the states", "program": "our DFT code", "known_error": "In our tests on 61 crystals, our DFT code and VASP agreed within 0.05 eV on a centre and 1 point on a share nine times in ten, but another choice of orbitals often changes a share by 10 to 60% of itself, and typically moves a centre by 0.1 eV, or by 0.3 for an early metal's d and 0.7 for a metal's p."}, "notes": ["Our DFT code projects the states on free atoms' orbitals, made orthogonal by Löwdin's method, and our own script averages over energy, so counts and shares are approximate.", "A shell's centre is the mean energy of the middle 80% of its filled states, over all its element's atoms, and its marks are the means around their 10% and 90% points. Its count includes its share of the bonds, so a formally empty shell has one too.", "In our tests against measurement (in arXiv:1505.05245 and arXiv:2007.11150), r²SCAN put the d states of Zn and Cd 1.6 to 3.2 eV too high.", "Energies are from the Fermi level, and states are counted down to −12 eV, or −17 for Zn 3d, Ga 4s and Ga 4p. A shell may have gaps between its marks, so its centre is a mean and needn't be a level. Weight in a distant band can pull a mark far out, and the centre too.", "Densities of states are of both spins, and are converged to about 5%, except beside narrow peaks and in dips. Those at the Fermi level are averaged over about 0.1 eV, so beside a steep edge they take in its tail.", "The rest of the states lies in shells that aren't named, such as most elements' outer s, or in no orbital, as between the atoms. Most metals' empty p shells aren't projected on, so their neighbours' counts and shares take in part of that weight.", "The remaining notes are on the crystal's structure and ground state.", "r²SCAN puts the magnetic metals Cr, Fe and Co too low in energy beside many of their compounds, so one that has been made can seem unstable, most of all where that element is among its competing phases.", "r²SCAN can give a metal moments that are too large, or that the real one lacks, and can choose the wrong order."], "caution": "The crystal's structure or ground state is in some doubt; see the notes after the results.", "values": {"filled_shells": {"Co 3d": {"electrons_per_atom": 8.0, "centre_eV": -1.66, "lower_mark_eV": -3.6, "upper_mark_eV": -0.4}, "Zn 3d": {"electrons_per_atom": 9.9, "centre_eV": -7.31, "lower_mark_eV": -7.6, "upper_mark_eV": -6.6}, "Ga 4s": {"electrons_per_atom": 1.3, "centre_eV": -7.42, "lower_mark_eV": -9.8, "upper_mark_eV": -3.7}, "Ga 4p": {"electrons_per_atom": 2.9, "centre_eV": -3.94, "lower_mark_eV": -7.7, "upper_mark_eV": -1.2}}, "states_at_the_fermi_level_per_eV_per_atom": 0.54, "mean_states_per_eV_per_atom_in_ranges_from_the_fermi_level": {"−1.5 to 0 eV": 1.43, "−0.3 to 0 eV": 0.85, "0 to 0.3 eV": 0.38, "0 to 1.5 eV": 0.43}, "shares_at_the_fermi_level_percent": {"Co 3d": 83, "Ga 4p": 6, "Zn 3d": 1, "Ga 4s": 1, "the rest": 8}, "states_at_the_fermi_level_per_eV_per_atom_of_its_element": {"Co 3d": 0.9, "Zn 3d": 0.03, "Ga 4s": 0.018, "Ga 4p": 0.14}}, "structure": {"cell": {"a": 3.971, "c": 5.958}, "sites": [["Co", "4d", 0, 0.5, 0.25], ["Zn", "2a", 0, 0, 0], ["Ga", "2b", 0, 0, 0.5]], "relaxed_in": "r²SCAN", "starting_structure": "a calculated one from the Open Quantum Materials Database"}, "ground_state": {"method": "r²SCAN", "program": "our DFT code", "energy_above_hull_meV_per_atom": 49, "magnetic_order": "antiferromagnetic"}, "notes_on_the_results": {"notes": ["Within 1.5 eV of the Fermi level the density of states, per eV and atom and averaged over about 0.1 eV, is highest (2.38) at −0.85 eV. It stays above half of that from −1.08 to −0.28 eV. Within 1.5 eV of the Fermi level it is lowest (0.23) at +0.65 eV.", "The remaining notes are on the crystal's structure and ground state.", "The crystal's relaxation began in space group Fm-3m with 4 atoms in the primitive cell, and didn't keep that symmetry.", "Against the structure on which the magnetic orders were first compared, the lowest one's relaxation strains the crystal by up to 4.9%."]}, "run_times": {"this_property": ["Our DFT code, r²SCAN single point with density of states (8 atoms, 486 k-points, 3,179-point k-mesh for the density of states, spin-polarised): 32 s on 16 vCPUs (AMD EPYC)."]}}